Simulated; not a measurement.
{"formula": "CoHF3", "space_group": "P2_1/c", "property": "altermagnetism and spin splitting", "method": {"name": "r²SCAN+U+rVV10 (U = 2.3 eV on Co)", "program": "dft", "known_error": "Its classing of a given order agreed with a second analysis for all 137 antiferromagnets in our tests, so it is as sure as the calculated order and structure."}, "notes": ["These values belong to the calculated collinear order, which may well not be the real one, and another order would have others.", "The remaining notes are on the crystal's structure and ground state.", "In our tests on five chlorides and bromides, the gap in r²SCAN with a U was up to 1.5 eV too narrow. We have tested no fluoride, whose gap may be several eV too narrow.", "r²SCAN+U+rVV10 can choose the wrong magnetic order, or give one to a crystal that really has none."], "caution": "Some of these results are doubtful; see the notes after them.", "values": {"is_altermagnet": false, "largest_spin_moment_within_a_sphere_μB": 2.64, "best_other_order_less_best_altermagnet_meV_per_magnetic_atom": -0.4}, "structure": {"cell": {"a": 5.465, "b": 5.2, "c": 7.283, "beta": 88.92}, "sites": [["Co", "4e", 0.1059, 0.2421, 0.4087], ["H", "4e", 0.4138, 0.7249, 0.102], ["F", "4e", 0.0671, 0.0815, 0.1595], ["F", "4e", 0.2285, 0.5828, 0.0338], ["F", "4e", 0.4573, 0.1607, 0.845]], "relaxed_in": "r²SCAN+U+rVV10 (U = 2.3 eV on Co)", "starting_structure": "a calculated one from the Alexandria database"}, "ground_state": {"method": "r²SCAN+U+rVV10", "program": "dft", "energy_above_hull_meV_per_atom": 35, "magnetic_order": "antiferromagnetic"}, "notes_on_the_results": {"notes": ["In the calculated order, spins are parallel out to 3.20 Å, and opposed in all of the Co–Co pairs at 3.64 Å and in all at 3.68 Å. The real crystal's pattern can be another.", "It isn't an altermagnet, since a translation takes one spin's atoms to the other's, which makes the two spins' bands the same at every k-point. Of the orders that were searched, the best altermagnet lies within 0.5 meV per Co of it, which is too close to rank. That compares the best order of each sort on the structure and k-points of the search's rougher runs, and so leaves out what each gains by relaxing."]}}